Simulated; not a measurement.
{"formula": "YAsO3", "space_group": "R3m", "property": "effective masses", "method": {"name": "r²SCAN without spin–orbit coupling or phonons, as the bare bands' conductivity masses, averaged over each edge's carriers at 300 K", "program": "The DFT code and BoltzTraP2 26.3.1", "known_error": "We have no test on bands as narrow as its holes', whose masses depend strongly on the functional, and whose real carriers often hop as small polarons, while in our tests the electrons' masses of 12 semiconductors were 8% off HSE06's."}, "notes": ["A carrier's mass is the harmonic mean over directions.", "The distance to the next band is the least at one k-point, among the states within 0.1 eV of the edge.", "Coordinates of k are in the reciprocal axes of the conventional cell.", "The remaining notes are on the crystal's structure and ground state.", "The gap in r²SCAN is typically 20 to 30% too narrow, by our tests."], "values": {"electron_mass_mₑ": 0.93, "electron_masses_by_direction_mₑ": {"in the ab plane": 0.91, "along c": 0.97}, "electron_density_of_states_mass_mₑ": 1.9, "effective_density_of_conduction_states_at_300_K_per_cm3": 6.6e+19, "conduction_bottom_at": "zone-boundary point k = (0.5, 0, 0.5)", "distance_to_the_next_conduction_band_eV": 1.41, "hole_mass_mₑ": 5.3, "hole_masses_by_direction_mₑ": {"in the ab plane": 3.8, "along c": 22}, "hole_density_of_states_mass_mₑ": 16, "effective_density_of_valence_states_at_300_K_per_cm3": 1.6e+21, "valence_top_at": "near k = (0.3, 0.39, 0.5)", "distance_to_the_next_valence_band_eV": 0.23}, "structure": {"cell": {"a": 6.092, "c": 8.114}, "sites": [["Y", "3a", 0, 0, 0], ["As", "3a", 0, 0, 0.3554], ["O", "9b", 0.1922, 0.8078, 0.8983]], "relaxed_in": "r²SCAN", "starting_structure": "a calculated one from the Alexandria database"}, "ground_state": {"method": "r²SCAN", "program": "dft", "energy_above_hull_meV_per_atom": 77, "magnetic_order": "none"}, "run_times": {"this_property": ["r²SCAN single point with band energies, 6 runs (5 atoms, 108 k-points): from 5 s (bands at 1 k-point) to 15 s (bands at 282 k-points) on 4 vCPUs (AMD EPYC), summing to 64 s.", "BoltzTraP2, band interpolation and Boltzmann transport (5 atoms, 3 bands, 470 irreducible k-points): 11 s on 4 vCPUs (Intel Xeon).", "Together these used 5.0 vCPU-minutes."]}}